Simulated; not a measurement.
{"formula": "Mg3BN3", "space_group": "P6_3/mmc", "property": "Bader charges", "method": {"name": "r²SCAN, with Bader's analysis of the density", "program": "our DFT code", "known_error": "In our tests on over 100 crystals, our DFT code's and VASP's mean charges of an element differed by 0.01 e in the median, and by about 0.3 e at most, in perchlorates, where our DFT code's match a calculation with all the electrons."}, "notes": ["A Bader charge is not an oxidation state: in a salt it's usually smaller, and in an alloy it also counts how the atoms share the space.", "Our own script averages the atoms' charges, and gives any maximum of the density on a bond between two like atoms of a non-metal or metalloid to those atoms.", "The remaining notes are on the crystal's structure and ground state.", "The gap in r²SCAN is typically 20 to 30% too narrow, by our tests."], "caution": "The crystal's structure or ground state is in some doubt; see the notes after the results.", "structure": {"cell": {"a": 3.535, "c": 16.005}, "sites": [["Mg", "2b", 0, 0, 0.25], ["Mg", "4f", "1/3", "2/3", 0.1227], ["B", "2a", 0, 0, 0], ["N", "2c", "1/3", "2/3", 0.25], ["N", "4e", 0, 0, 0.0837]], "relaxed_in": "r²SCAN", "starting_structure": "a measured one from the Crystallography Open Database"}, "values": {"mean_charges_e": {"Mg": 1.69, "B": 2.16, "N": -2.41}, "mean_basin_volumes_Å3": {"Mg": 5.4, "B": 3.2, "N": 22.4}}, "ground_state": {"method": "r²SCAN", "program": "our DFT code", "energy_above_hull_meV_per_atom": 16, "magnetic_order": "none"}, "notes_on_the_results": {"notes": ["The remaining notes are on the crystal's structure and ground state.", "Only estimates put some other structures of this formula higher, so one may still be lower. They rest partly on a stored DFT result in our DFT code's r²SCAN+rVV10, shifted by a fit to the scale of our DFT code's r²SCAN, and partly on a structure that a learned potential relaxed, and DFT didn't."]}, "run_times": {"this_property": ["Our DFT code, r²SCAN single point with Bader charges (14 atoms, 363 k-points): 8 s on 4 vCPUs (AMD EPYC)."]}}